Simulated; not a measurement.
{"formula": "RbTlFe2Cl8", "space_group": "C2/m", "property": "relaxed structure and formation energy", "method": {"name": "r²SCAN+U+rVV10 (U = 2.5 eV on Fe)", "program": "our DFT code", "known_error": "On oxides and halides with a U in our tests, it missed measured formation enthalpies by 0.03 eV per atom and volumes by 2% on average. Its competing phases and elements may have used any of our builds. Put on one zero, their energies agreed within 0.13 meV per atom in nine of ten, but about one magnetic run in fifty ended in another state."}, "notes": ["A learned potential took the relaxation's first steps, and DFT finished it. No distortion of lower symmetry was looked for, except any that an order of spins or orbitals brings, so the crystal may be unstable against one.", "The values with spin–orbit coupling rest on a further run, with no atom moved and the spins started along c. All the others leave it out. In our tests on six compounds, our DFT code and VASP differed by 0.01 eV per atom on average in the coupling's effect on the formation energy.", "The hull is built from a list of measured and predicted phases of these elements, in the same method. Most of those were relaxed by a learned potential and then loosely by DFT, which in a few left the potential's cell as it was.", "The energies of the metals with a U, and of O₂, F₂ and Cl₂, each have a shift that is fitted to measured formation enthalpies.", "A label such as Cl1 counts that element's sites, in the structure's order.", "The formation energy is relative to bcc Rb, hcp Tl, Fe's fitted energy and Cl₂'s fitted energy.", "Our list of phases has no other structure of this formula, so none was compared.", "Its gap is called direct or indirect in the zone of the magnetic cell, which is twice as large as the crystal's primitive cell and folds its bands.", "In our tests on five chlorides and bromides, the gap in r²SCAN with a U was up to 1.5 eV too narrow.", "r²SCAN+U+rVV10 can choose the wrong magnetic order, or give one to a crystal that really has none."], "caution": "Some of these results are doubtful; see the notes after them.", "structure": {"cell": {"a": 9.901, "b": 7.129, "c": 10.463, "beta": 91.24}, "sites": [["Rb", "2a", 0, 0, 0], ["Tl", "2c", 0, 0, 0.5], ["Fe", "4i", 0.441, 0, 0.7452], ["Cl", "4i", 0.3245, 0, 0.5631], ["Cl", "4i", 0.3304, 0, 0.9263], ["Cl", "8j", 0.0736, 0.2501, 0.7463]], "relaxed_in": "r²SCAN+U+rVV10 (U = 2.5 eV on Fe)", "before_relaxation": {"source": "a calculated one from the Alexandria database", "space_group": "C2/m", "cell": {"a": 10.934, "b": 7.542, "c": 10.665, "beta": 92.05}, "sites": [["Rb", "2a", 0, 0, 0], ["Tl", "2c", 0, 0, 0.5], ["Fe", "4i", 0.4062, 0, 0.7446], ["Cl", "4i", 0.2925, 0, 0.5704], ["Cl", "4i", 0.3042, 0, 0.9189], ["Cl", "8j", 0.0245, 0.2599, 0.744]]}}, "values": {"formation_energy_eV_per_atom": -1.282, "energy_above_hull_meV_per_atom": 26, "band_gap_eV": 2.57, "gap_is_direct": false, "least_direct_gap_eV": 2.61, "density_g_per_cm3": 3.08, "volume_Å3_per_atom": 30.76, "magnetic_order": "antiferromagnetic", "kind_of_order_is_decided_in_this_method": true, "net_moment_μB_per_formula_unit": 0.0, "formation_energy_with_spin_orbit_eV_per_atom": -1.266, "band_gap_with_spin_orbit_eV": 2.55, "dimensions_of_bonding": 3, "is_polar": false, "nearest_neighbours_Å": {"Fe–Cl": 2.21, "Tl–Cl": 3.2, "Rb–Cl": 3.29}, "neighbours": {"Rb": "10 Cl (4 at 3.29, 2 at 3.38 and 4 at 4.01 Å)", "Tl": "6 Cl (4 at 3.20 and 2 at 3.27 Å)", "Fe": "4 Cl at 2.21 Å [FeCl₄ tetrahedron, angles 107 to 119°]", "Cl1": "1 Fe at 2.21 Å and 1 Tl at 3.27 Å (Fe–Cl–Tl 132°)", "Cl2": "1 Fe at 2.21 Å and 3 Rb (1 at 3.38 and 2 at 4.01 Å)", "Cl3": "1 Fe at 2.21 Å, 1 Tl at 3.20 Å and 1 Rb at 3.29 Å"}, "lowest_mixture_of_other_formulas": [{"formula": "TlFeCl4", "space_group": "Pnna", "share_of_atoms": 0.5, "formation_energy_eV_per_atom": -1.114, "structure_is_by_analogy": true}, {"formula": "Rb3Fe2Cl9", "space_group": "P-3m1", "share_of_atoms": 0.389, "formation_energy_eV_per_atom": -1.632, "structure_is_from": "our own calculations"}, {"formula": "FeCl3", "space_group": "R-3", "share_of_atoms": 0.111, "formation_energy_eV_per_atom": -1.054, "structure_is_from": "the Materials Project"}], "energy_above_that_mixture_meV_per_atom": 26}, "notes_on_the_results": {"notes": ["The crystal's relaxation moved far from the starting structure.", "Through its 6 Cl, Tl shares corners with 6 Fe. Through its 4 Cl, Fe shares corners with 3 Tl. That count leaves out Rb.", "Occupations of the d shells' natural orbitals, out of 1 for each spin, with U = 2.5 eV on Fe: Fe, majority 1.00 × 4, 0.99 and minority 0.25, 0.24, 0.23, 0.13, 0.12."]}, "run_times": {"relaxation_and_ground_state": ["The learned potential PET-OMat, first guess at the structure, which DFT may not use (12 atoms): 10 s on 4 vCPUs (AMD EPYC).", "Our DFT code, r²SCAN+U+rVV10 single point, 7 runs (12 atoms): from 15 s (30 k-points, light settings) to 27 s (30 k-points, spin-polarised, light settings) on 4 vCPUs (Intel Xeon), summing to 2.4 min.", "Our DFT code, r²SCAN+U+rVV10 single point, 16 runs (spin-polarised, light settings): from 5 s (24 atoms, 18 k-points) to 23 s (24 atoms, 36 k-points) on 16 vCPUs, summing to 3.2 min.", "Our DFT code, r²SCAN+U+rVV10 relaxation, 5 runs (spin-polarised): from 5 s (12 atoms, 30 k-points, 2 steps) to 71 s (24 atoms, 64 k-points, 2 steps) on 16 vCPUs, summing to 2.1 min.", "Our DFT code, r²SCAN+U+rVV10 single point with band energies, 3 runs (24 atoms, spin-polarised): from 15 s (12 k-points, bands at 12 k-points) to 47 s (64 k-points, bands at 63 k-points) on 16 vCPUs, summing to 1.7 min.", "Our DFT code, r²SCAN+U+rVV10+SOC single point with band energies (24 atoms, 12 k-points, bands at 12 k-points): 72 s on 16 vCPUs (Intel Xeon).", "Together these used 2.4 vCPU-hours."]}}